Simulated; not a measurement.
{"formula": "Tl3AcU2Te6", "space_group": "C2/m", "property": "electric field gradients and quadrupole couplings", "method": {"name": "r²SCAN+rVV10", "program": "dft", "known_error": "In our tests on 74 crystals, none a known magnet or with a U, 83 quadrupole couplings lay typically 10% from the measured ones, but small ones can be far off, and in four salts with nearly degenerate d orbitals Fe's Mössbauer splittings were mostly 1.6 to 3 times too large."}, "notes": ["The gradients are for atoms at rest. Vzz is the tensor's principal value of largest size. A site's number counts its element's sites in the structure's order.", "Spin–orbit coupling is left out, which can move the gradients at and beside Tl, U and Te. In our tests it moved some heavy elements' by next to nothing, and Bi's in Bi₂Se₃ by over half.", "We haven't compared a gradient at Tl1, Tl2 and Ac with measurement, so the known error doesn't cover it.", "The gradients are those of the magnetic state, whose order, uneven filling of the orbitals or slight distortion can give a site a gradient or an asymmetry that the structure's symmetry forbids. Where it makes a site's atoms differ, the largest is given.", "The remaining notes are on the crystal's structure and ground state.", "A partly filled 5f shell has several states in r²SCAN, and a calculation can end in one that is up to 0.1 eV per atom above the lowest, with another gap and another ranking of the magnetic orders.", "The ground state's moments on uranium are the spins alone, without the orbital moments that spin–orbit coupling brings. The real moments on uranium, and their order, may be quite different, or they may vanish.", "The ground state's band edges weren't searched for again with spin–orbit coupling, so its gap with that may be too wide. The ground state's two gaps alone don't show whether spin–orbit coupling has inverted the bands.", "With moments on an open 5f shell, the gap in r²SCAN+rVV10 was typically one to two thirds of HSE06's in our tests, both without spin–orbit coupling, which may narrow them.", "With spin–orbit coupling a gap in r²SCAN+rVV10 is usually too narrow, unless the bands are inverted, so it needn't be nearer the real one than the gap without.", "r²SCAN+rVV10 can choose the wrong magnetic order, or give one to a crystal that really has none."], "structure": {"cell": {"a": 7.962, "b": 13.78, "c": 8.526, "beta": 108.13}, "sites": [["Tl", "2a", 0, 0, 0], ["Tl", "4g", 0, 0.337, 0], ["Ac", "2d", 0, 0.5, 0.5], ["U", "4h", 0, 0.1674, 0.5], ["Te", "4i", 0.2277, 0, 0.7228], ["Te", "8j", 0.2509, 0.173, 0.2729]], "relaxed_in": "r²SCAN+rVV10", "starting_structure": "a calculated one from the Alexandria database"}, "values": {"sites": {"Tl1": {"Vzz_1e21_V_per_m2": -5.13, "asymmetry": 0.34}, "Tl2": {"Vzz_1e21_V_per_m2": 2.9, "asymmetry": 0.55}, "Ac": {"Vzz_1e21_V_per_m2": 5.34, "asymmetry": 0.33, "Vzz_axis": "at 61° to its shortest bond (to Te)"}, "U": {"Vzz_1e21_V_per_m2": null}, "Te1": {"Vzz_1e21_V_per_m2": 3.2, "asymmetry": 0.04}, "Te2": {"Vzz_1e21_V_per_m2": 3.38, "asymmetry": 0.18}}}, "ground_state": {"method": "r²SCAN+rVV10", "program": "dft", "energy_above_hull_meV_per_atom": 15, "magnetic_order": "antiferromagnetic"}, "notes_on_the_results": {"notes": ["In 10²¹ V/m², Vzz comes out as −3.11 (asymmetry 0.24) at U. That isn't given as a value, since the f shell may be partly filled, and this calculation can't be relied on for which of its orbitals are filled."]}, "run_times": {"this_property": ["r²SCAN+rVV10 single point with electric field gradients (24 atoms, 50 k-points, spin-polarised): 3.6 min on 16 vCPUs (Intel Xeon)."]}}